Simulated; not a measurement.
{"material": "amorphous Co₇₃Fe₁₅B₁₂", "nominal_atomic_percent": {"B": 12.0, "Co": 73.0, "Fe": 15.0}, "how_its_cells_were_made": "The learned potential PET-OMat-S 1.0 cooled 4 melts of about 100 atoms (starting temperature 2700 to 2900 K) at 74 to 80 K/ps, with its pressure corrected to DFT's, to 45% of their starting temperature, and then to 300 K in a few ps. VASP, in r²SCAN at one k-point, with collinear spin from a ferromagnetic start, then relaxed each glass's atoms and volume at 0 K. So fast a quench leaves more disorder than a real glass has, and the composition may really crystallise or unmix.", "cell": "Number 3 of 4. One cell's values scatter about the glass's.", "atoms_in_the_cell": {"B": 12, "Co": 72, "Fe": 15}, "structure": {"method": "A learned potential's quench, relaxed in r²SCAN by VASP.", "cubic_cell_side_angstrom": 10.131, "positions_angstrom": {"B": [[7.64, 8.96, 6.37], [5.39, 1.12, 5.6], [8.05, 2.85, 9.72], [0.75, 4.16, 10.04], [6.61, 6.05, 7.83], [0.35, 1.78, 5.43], [2.74, 1.0, 1.19], [6.1, 8.49, 2.98], [7.52, 0.12, 3.31], [0.49, 7.07, 7.45], [8.45, 6.37, 1.83], [7.26, 1.31, 9.96]], "Co": [[7.81, 7.15, 10.04], [3.56, 3.96, 5.72], [9.32, 5.37, 0.28], [3.04, 1.5, 9.32], [5.87, 7.87, 1.14], [3.55, 8.52, 3.51], [7.82, 4.42, 4.6], [9.47, 0.18, 6.38], [2.3, 3.18, 0.76], [7.3, 0.69, 5.4], [4.22, 4.9, 1.1], [0.93, 5.27, 8.39], [7.69, 8.61, 4.39], [1.25, 8.83, 6.66], [4.93, 8.68, 9.24], [4.5, 1.91, 7.24], [8.76, 6.28, 8.07], [0.41, 7.39, 9.54], [4.44, 2.18, 1.59], [3.52, 6.19, 4.74], [2.27, 5.9, 6.65], [5.6, 5.26, 5.15], [3.41, 5.46, 8.92], [6.9, 2.16, 3.35], [3.09, 0.85, 3.16], [5.43, 6.36, 9.45], [0.96, 1.86, 2.65], [7.2, 0.29, 7.81], [6.81, 7.99, 8.0], [8.7, 0.94, 1.65], [9.07, 1.18, 8.98], [0.23, 7.21, 1.82], [2.49, 7.55, 8.44], [6.17, 2.97, 5.72], [9.42, 6.21, 3.82], [0.86, 0.96, 0.52], [5.46, 0.01, 3.89], [4.28, 9.71, 1.53], [7.33, 6.72, 5.97], [9.9, 3.47, 4.28], [4.74, 6.95, 7.14], [6.39, 0.42, 1.59], [9.73, 9.2, 0.48], [2.85, 3.54, 7.9], [5.44, 9.46, 6.58], [9.24, 3.78, 8.42], [1.51, 5.01, 4.5], [2.6, 9.34, 10.06], [2.41, 6.4, 2.63], [9.62, 2.92, 0.77], [5.74, 4.17, 3.09], [3.24, 8.2, 5.88], [9.2, 1.16, 4.02], [1.3, 7.55, 4.4], [4.84, 6.45, 2.84], [2.1, 2.46, 4.66], [9.08, 8.73, 8.16], [5.3, 0.85, 9.51], [1.27, 10.11, 4.61], [7.42, 9.42, 9.93], [0.94, 3.53, 6.52], [6.6, 5.46, 1.23], [8.01, 8.41, 2.0], [8.72, 2.45, 6.42], [4.53, 2.36, 4.17], [7.1, 4.62, 9.26], [5.18, 4.52, 7.48], [9.78, 9.09, 3.31], [1.82, 5.74, 0.47], [7.11, 6.47, 3.38], [3.51, 0.36, 5.39], [0.96, 2.5, 8.79]], "Fe": [[9.81, 5.43, 6.07], [6.6, 2.94, 1.03], [6.77, 2.52, 8.14], [4.7, 3.35, 9.5], [7.53, 4.51, 6.85], [3.19, 4.0, 3.03], [5.45, 7.77, 4.89], [0.95, 10.0, 8.58], [8.34, 4.2, 2.35], [1.87, 1.33, 6.84], [0.76, 4.44, 2.23], [3.42, 9.76, 7.8], [1.72, 9.19, 2.13], [9.45, 7.86, 5.83], [3.55, 7.33, 0.76]]}}, "density": {"method": "The volume that VASP's r²SCAN gave after the learned potential's quench.", "known_error": "Against 31 measured amorphous metals it was 3% high on average, and its root-mean-square error in a change was 9%.", "g_per_cm3": 8.32}}